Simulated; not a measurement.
{"formula": "SrCu9Ga4", "space_group": "I4/mcm", "property": "optical response and colour of a metal", "method": {"name": "r²SCAN", "program": "dft", "known_error": "In our tests on 21 metals, its reflectance near 633 nm missed the measured one by 4 percentage points in the median, but by 19 to 28 in copper, TiN and AuAl₂, and in an earlier test by 38 in VN."}, "notes": ["The spectrum is that of independent particles, without local fields or spin–orbit coupling. The free electrons' damping isn't calculated, but taken as 0.1 eV. The transitions between bands are smeared by 0.1 eV, and their lifetimes, which would smooth peaks and dips, are left out.", "A reflectance is a flat surface's at normal incidence, and the colour is that of its mirror reflection in daylight. They and ε are means over polarisations. The film is free-standing and has that mean ε, and the sunlight is AM1.5G. The sphere is far smaller than the wavelength, and a value for a range is a mean over photon energy. The dip is the lowest clear local minimum from 390 to 750 nm, and its place is only rough.", "r²SCAN puts the filled d bands of Cu too high, so any transitions from them begin too low, in a true metal by some tenths of an eV.", "The lowest plasmon is taken as the first energy at which ε₁ rises through zero with an ε₂ under 2, or under 5 if that zero is sharp. The strongest peak of energy loss can lie far higher. Over 8 eV ε₁ often grazes zero, so the plasmon can be many eV wide, and another zero could have counted. Its energy hasn't been tested against measurement."], "values": {"unscreened_plasma_energy_of_free_electrons_eV": 4.25, "least_unscreened_plasma_energy_over_polarisations_eV": 3.98, "polarisation_of_plasmon_and_onset": "along c", "lowest_plasmon_eV": 13.41, "interband_onset_eV": null, "reflectance_percent": {"450 nm": 61, "550 nm": 60, "633 nm": 57, "650 nm": 59}, "permittivity_at_633_nm": {"ε1": -5.5, "ε2": 13}, "dip_in_reflectance": {"wavelength_nm": 610, "reflectance_percent": 56}, "interband_ε2": {"0.5 eV": 142, "0.75 eV": 66, "1 eV": 39, "1.25 eV": 22, "1.5 eV": 12, "2 eV": 14, "3 eV": 9.7, "5 eV": 5.6}, "plasmonic_quality_−ε1/ε2_at_633_nm": 0.41, "colour_CIELAB": {"L*": 81, "a*": -3, "b*": -1, "C*": 3}, "sunlight_absorbed_by_an_opaque_piece_percent": 28, "daylight_through_a_10_nm_film_percent": 26, "width_of_hyperbolic_range_eV": 0.0, "absorption_of_a_small_sphere_in_water_um2_per_um3": {"400 to 700 nm": 20, "700 to 1350 nm": 4.0}, "mean_interband_ε2_from_800_to_2500_nm": 48}, "structure": {"cell": {"a": 8.217, "c": 11.922}, "sites": [["Sr", "4a", 0, 0, 0.25], ["Cu", "4d", 0, 0.5, 0], ["Cu", "16k", 0.0637, 0.2048, 0], ["Cu", "16l", 0.1153, 0.6153, 0.3212], ["Ga", "16l", 0.18, 0.68, 0.1211]], "relaxed_in": "r²SCAN", "starting_structure": "a calculated one from the Alexandria database"}, "ground_state": {"method": "r²SCAN", "program": "dft", "energy_above_hull_meV_per_atom": 0, "magnetic_order": "none"}, "notes_on_the_results": {"notes": ["The free electrons' plasma energy is 4.25 eV (4.0 across c and 4.7 along c). The plasmon is given for light polarised along c, where the crystal conducts best. That polarisation's ε₁ first rises through zero at 1.97 eV, but with an ε₂ of 13 that is too damped to count as a plasmon. The lowest zero that is sharp, or has little loss, is the plasmon at 13.41 eV.", "Up to 8 eV, the mean ε₂ of the transitions between bands has a local peak of 17 at 2.3 eV. For light polarised along c, the ε₂ of the transitions between bands is already over 1 at 0.3 eV, the lowest energy that is looked at, so no onset is given. A clear window, in which it stays under 1 just above the plasmon, is looked for only where the plasmon lies under 5 eV.", "At 633 nm, by axis, ε is −8.0 + 13i across c and −0.31 + 13i along c. Depending on the polarisation, it reflects 62% across c and 47% along c, a contrast of 15 points.", "The absorption of a small sphere of it in water has no strong, clear peak between 0.5 and 5 eV, but rises to 90 μm² per μm³ by 5 eV. The sphere's plasmon needs ε₁ near −3.5 and a small ε₂.", "From 1.98 eV to 2.25 eV, ε₁ is negative for one polarisation and positive for another. But to count as hyperbolic it has to be larger in size than ε₂ in both, and no such range is 0.05 eV wide. Within that stretch it comes nearest at 2.12 eV, where ε is −7.7 + 15i across c and 2.9 + 17i along c."]}, "run_times": {"this_property": ["r²SCAN single point with independent-particle optics (28 atoms, 144 k-points, 36-point k-mesh for the optics, 367 bands, k·p interpolation between the k-points): 2.5 min on 16 vCPUs (Intel Xeon)."]}}